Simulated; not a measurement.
{"formula": "HfTi2Fe4As4", "space_group": "Pm", "property": "plasma frequency and Fermi velocity", "method": {"name": "r²SCAN", "program": "The DFT code and BoltzTraP2 26.3.1", "known_error": "In our tests on 28 metals, its plasma frequencies missed the measured ones by 13% in the median and were mostly too high, most of all in the magnets Fe and FeSn, at 1.7 and 2.6 times the measured."}, "notes": ["BoltzTraP2 interpolated the bands from 450 irreducible k-points. The sums over the Fermi surface are at 300 K, without spin–orbit coupling. The plasma frequency is Drude's, unscreened. All electrons are taken to have one mean free path λ, which isn't calculated. Correlations that make electrons heavier are left out.", "These are the figures of the magnetic order that is given, and can change much with that order.", "The remaining notes are on the crystal's structure and ground state.", "r²SCAN puts the magnetic metals Cr, Fe and Co too low in energy beside many of their compounds, so one that has been made can seem unstable, most of all where that element is among its competing phases.", "r²SCAN can give a metal moments that are too large, or that the real one lacks, and can choose the wrong order."], "structure": {"cell": {"a": 6.34, "b": 3.61, "c": 7.5, "beta": 90.59}, "sites": [["Hf", "1a", 0, 0, 0], ["Ti", "1b", 0.1043, 0.5, 0.3465], ["Ti", "1b", 0.5949, 0.5, 0.4972], ["Fe", "1a", 0.4145, 0, 0.2295], ["Fe", "1a", 0.9229, 0, 0.6251], ["Fe", "1b", 0.1603, 0.5, 0.7286], ["Fe", "1b", 0.6797, 0.5, 0.1211], ["As", "1a", 0.3088, 0, 0.5493], ["As", "1a", 0.8017, 0, 0.3189], ["As", "1b", 0.3134, 0.5, 0.0284], ["As", "1b", 0.7638, 0.5, 0.8044]], "relaxed_in": "r²SCAN", "starting_structure": "a calculated one from the Open Quantum Materials Database"}, "values": {"plasma_frequency_eV": 1.11, "rms_fermi_velocity_1e5_m_per_s": 1.36, "resistivity_times_mean_free_path_1e-16_ohm_m2": 58.2, "lowest_plasma_frequency_eV": 0.89, "highest_plasma_frequency_eV": 1.3, "resistivity_times_mean_free_path_along_best_axis_1e-16_ohm_m2": 44.5, "resistivity_times_mean_free_path_along_worst_axis_1e-16_ohm_m2": 85.9}, "ground_state": {"method": "r²SCAN", "program": "dft", "energy_above_hull_meV_per_atom": 49, "magnetic_order": "antiferromagnetic"}, "notes_on_the_results": {"notes": ["The plasma frequency is 1.30 eV along b, 1.12 at 5° from the normal to the bc plane and 0.89 at 5° from c, with a root mean square of 1.11. On their own k-mesh, these sums have 0.40 states per eV and atom at the Fermi level.", "The resistivity times λ is 44.5 × 10⁻¹⁶ Ω m² along b, 57.4 at 4° from the normal to the bc plane and 85.9 at 4° from c, with a harmonic mean of 58.2."]}, "run_times": {"this_property": ["r²SCAN single point with band energies, 6 runs (22 atoms, 256 k-points, spin-polarised): from 2.1 min (bands at 65 k-points) to 5.9 min (bands at 320 k-points) on 16 vCPUs (AMD EPYC), summing to 22 min.", "BoltzTraP2, band interpolation and Boltzmann transport, 3 runs (22 atoms, 16 bands): from 4 s (65 irreducible k-points) to 5 s (450 irreducible k-points) on 4 vCPUs (AMD EPYC), summing to 13 s.", "Together these used 5.9 vCPU-hours."]}}